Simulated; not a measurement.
{"formula": "CaMgTaN3", "space_group": "P2_1/m", "property": "refractive index and optical absorption", "method": {"name": "r²SCAN by independent particles, moved to HSE06's gap, without excitons, local fields, phonons or spin–orbit coupling", "program": "dft", "known_error": "In our tests on 54 crystals with direct gaps over 1.2 eV, it missed the refractive index measured below the gap by 3% on average, while Abbe numbers were about a quarter too high, and absorption near the edge was often only half the measured."}, "notes": ["The onsets share the error of HSE06's gap. In our tests on 150 semiconductors to which it gave 1 to 4 eV, HSE06 missed the measured gap by 0.3 eV on average, and was up to about 1 eV too narrow in ionic ones.", "The remaining notes are on the crystal's structure and ground state.", "The gap in r²SCAN is typically 20 to 30% too narrow, by our tests."], "caution": "Some of these results are doubtful; see the notes after them.", "structure": {"cell": {"a": 5.828, "b": 3.136, "c": 7.793, "beta": 91.17}, "sites": [["Ca", "2e", 0.0858, 0.25, 0.3279], ["Mg", "2e", 0.7343, 0.25, 0.0033], ["Ta", "2e", 0.4025, 0.25, 0.6839], ["N", "2e", 0.1356, 0.25, 0.8301], ["N", "2e", 0.4275, 0.25, 0.1758], ["N", "2e", 0.7126, 0.25, 0.4797]], "relaxed_in": "r²SCAN", "starting_structure": "a calculated one from the Alexandria database"}, "values": {"refractive_index_at_long_wavelengths": 2.66, "electronic_permittivity": 7.1, "refractive_index_at_589_nm": 2.93, "refractive_index_at_589_nm_by_polarisation": {"at 32° from a": 2.76, "at 33° from c": 2.8, "along b": 3.19}, "birefringence_at_long_wavelengths": 0.254, "birefringence_at_589_nm": 0.43, "abbe_number": null, "onset_of_direct_absorption_at_1_per_μm_eV": 2.4, "onset_above_band_gap_eV": 0.51, "onset_of_direct_absorption_at_10_per_μm_eV": 2.81, "direct_absorption_at_589_nm_per_μm": 0.26, "efficiency_of_an_ideal_solar_cell_0.5_μm_thick_by_direct_absorption_percent": 13.3}, "ground_state": {"method": "r²SCAN", "program": "dft", "energy_above_hull_meV_per_atom": 62, "magnetic_order": "none"}, "notes_on_the_results": {"notes": ["Every transition is moved up by 0.59 eV, which makes the least direct gap 2.00 eV, as in HSE06. The band gap in HSE06 is 1.89 eV, and without phonons nothing is absorbed between the two.", "The transition across r²SCAN's least direct gap, at Γ, is forbidden or nearly so: its Kane energy 2|p|²/m is under 0.01 eV. The first transition at that point whose mean Kane energy is 1 eV or more lies 0.74 eV higher.", "Direct absorption that is under 1 per μm, but can still matter in a thick piece, begins at the least direct gap of 2.00 eV.", "Some polarisation reaches 1 per μm at 2.20 eV, and at 3.06 eV all of them do, a spread of 0.86 eV. The first polarisation lies along b and the last at 36° from a, 90° apart.", "Up to 9 eV, the mean ε₂, smoothed by 0.1 eV, has peaks of 6.6 at 3.7 eV and 7.0 at 5.3 eV.", "Light of 589 nm lies above the direct gap, so the index there is the real part of a complex one, which we haven't tested and which can change fast with the wavelength. The mean index rises by 0.2853 from 656 to 486 nm, for an Abbe number of 6.8, which doesn't count, since the crystal absorbs at or near those wavelengths.", "Sunlight (AM1.5G) offers 17.2 mA/cm² above the band gap of 1.89 eV, of which a film 500 nm thick on a mirror, with no reflection at its front, absorbs 9.2 by direct transitions. With only the radiative loss of a perfect absorber with that gap, a film's efficiency would be 13.3%."]}, "run_times": {"this_property": ["HSE06 single point with band energies (12 atoms, 135 k-points, bands at 4 k-points): 19 s on 16 vCPUs (AMD EPYC).", "r²SCAN single point with independent-particle optics (12 atoms, 120 k-points, 60-point k-mesh for the optics, 101 bands, k·p interpolation between the k-points): 57 s on 4 vCPUs (AMD EPYC).", "r²SCAN single point with independent-particle optics (12 atoms, 120 k-points, 1 k-point for the optics, 36 empty bands): 16 s on 4 vCPUs (AMD EPYC).", "Together these used 9.9 vCPU-minutes."]}}